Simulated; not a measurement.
{"formula": "PdRhTeO6", "space_group": "P-31c", "property": "electric field gradients and quadrupole couplings", "method": {"name": "r²SCAN", "program": "dft", "known_error": "In our tests on 74 crystals, none a known magnet or with a U, 83 quadrupole couplings lay typically 10% from the measured ones, but small ones can be far off, and in four salts with nearly degenerate d orbitals Fe's Mössbauer splittings were mostly 1.6 to 3 times too large."}, "notes": ["The gradients are for atoms at rest. Vzz is the tensor's principal value of largest size. A coupling is the size of eQVzz/h, for the isotope's tabulated quadrupole moment Q (Stone, IAEA, INDC(NDS)-0833, 2021).", "Spin–orbit coupling is left out, which can move the gradients at and beside Te. In our tests it moved some heavy elements' by next to nothing, and Bi's in Bi₂Se₃ by over half.", "The remaining notes are on the crystal's structure and ground state.", "Without a U, r²SCAN can turn an insulating oxide or halide with moments into a metal.", "r²SCAN can give a metal moments that are too large, or that the real one lacks, and can choose the wrong order."], "caution": "Some of these results are doubtful; see the notes after them.", "values": {"sites": {"Pd": {"Vzz_1e21_V_per_m2": null}, "Rh": {"Vzz_1e21_V_per_m2": -5.35, "asymmetry": 0.29}, "Te": {"Vzz_1e21_V_per_m2": 6.14, "asymmetry": 0.72}, "O": {"Vzz_1e21_V_per_m2": -14.6, "asymmetry": 0.42, "isotope": "17O", "quadrupole_coupling_size_MHz": 9.05, "highest_NQR_line_MHz": 2.63}}}, "structure": {"cell": {"a": 5.134, "c": 8.926}, "sites": [["Pd", "2b", 0, 0, 0], ["Rh", "2c", "1/3", "2/3", 0.25], ["Te", "2d", "2/3", "1/3", 0.25], ["O", "12i", 0.0071, 0.3586, 0.6299]], "relaxed_in": "r²SCAN", "starting_structure": "a calculated one from the Alexandria database"}, "ground_state": {"method": "r²SCAN", "program": "dft", "energy_above_hull_meV_per_atom": 53, "magnetic_order": "antiferromagnetic"}, "notes_on_the_results": {"notes": ["In 10²¹ V/m², Vzz comes out as −5.79 (asymmetry 0.82) at Pd. That isn't given as a value, since it's what is left of large parts that cancel, on which our codes have disagreed.", "By Löwdin's projections, O's p orbital along the axis of Vzz holds 1.88 electrons, and the two across it 1.54 each on average. These counts move charge from anions to cations, so they compare only between sites with like neighbours, and to about 0.03 electron. In our tests such counts followed large changes of a gradient, but not always those of about 10%.", "At Rh and Te, a coarser mesh of k-points may change the gradient by up to a quarter, or by 0.04 × 10²¹ V/m² where it is small.", "The gradients are those of the magnetic state, whose order, uneven filling of the orbitals or slight distortion can give a site a gradient or an asymmetry that the structure's symmetry forbids. Where it makes a site's atoms differ, the largest is given. Vzz runs from −14.6 to −14.0 at O. An NQR line leaves out the hyperfine field of that order, which would split it.", "Where the asymmetry is near 1, Vzz's sign and axis say little.", "The remaining notes are on the crystal's structure and ground state.", "In its magnetic order, a distortion strains the crystal by up to 2.8% and shifts atoms by up to 0.05 Å, which is averaged out in the structure that is given."]}, "run_times": {"this_property": ["r²SCAN single point with electric field gradients, 2 runs (36 atoms, spin-polarised): 1.8 min (128 k-points) and 2.0 min (250 k-points) on 16 vCPUs (Intel Xeon).", "r²SCAN single point (36 atoms, 300 k-points, spin-polarised): 3.5 min on 16 vCPUs (Intel Xeon).", "Together these used 2.0 vCPU-hours."]}}